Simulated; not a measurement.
{"film": "amorphous InGaZnO₄ of low density (4.75 g/cm³)", "defect": "a proton", "series": "Protons in whole cells of amorphous In–Ga–Zn oxides, from film to film", "method": "Plane-wave PAW DFT in our DFT code, at the one k-point (¼, ¼, ¼) and at the film's own fixed lattice. r²SCAN found the structures, with the middle of a smooth cutoff at 330 eV in the searches and then at 540 eV. HSE06, DD-PBE0 and HISS are single points at those structures, at 510 eV. DD-PBE0 has 1/ε∞ = 0.337 of exact exchange, by the film's calculated ε∞, and HISS is a double range-separated hybrid. An even number of electrons was relaxed without spin, and then tested for a lower magnetic state in r²SCAN, but not in the hybrids. \"HSE06, relaxed\" has each structure converged again in HSE06. The search alone was at the k-point (½, ½, ½). A site is named by the metals about its O in the perfect film. The proton was relaxed from three starts on every O, and from more on the lower ones, with no anneal of the film. The hydride was relaxed in holes throughout the cell, and again about the lowest. A minimum or a hop wasn't kept if its atoms that move over 0.5 Å are 20 or more, and form a chain across the cell, and so join their own images. A glass can relax for good when it's disturbed. So at low or limiting minima the defect was undone and the film relaxed, and any gain of over 0.05 eV was added back there, and at each minimum that is nearer to that film than to the first. That test can miss a gain, so a low site may still owe some of its depth to one. It can also find a gain that a form hadn't taken, which puts that form too high. At −1, H was also searched throughout the cell as a hydroxyl beside two electrons that metals trap, mostly by drawing two metals together as the O between them made way. That search was at (¼, ¼, ¼), and passed over any form whose undoing left the glass itself lower. Each such form has its own correction for images. It had no hops, so how fast it arises is unknown. The table's energies are r²SCAN single points at 540 eV on the search's structures. An O's lowest minimum may also be one that the search for hops came upon, and the low sites were searched hardest. The cell's lowest were relaxed again at 540 eV. A linear fit of ours, of the hybrids' energies to interatomic distances, then picked any further minima of charge +1 that a hybrid might put under the lowest, and up to three of those were converged too. One was passed over if it lay in another relaxed film, or if its own or a neighbour's undoing showed a gain in r²SCAN, or by that fit one of over half its depth in a hybrid. No value is the fit's. A formation energy has the Fermi level at the same method's conduction edge, with the atoms at rest, counts O from ½O₂ and H from ½H₂, and has Kumagai and Oba's correction for a charge's images, as the mean over the cell's converged structures at that charge. The level is the Fermi level at which the lowest forms that were found at the two charges tie, wherever they lie in the cell. It's counted from that edge, so one in the gap is negative. Lengths, charges and harmonic wavenumbers are r²SCAN's. In, Ga and Zn count as bonded to O within 2.65, 2.35 and 2.5 Å, and to H within 2.45, 2.2 and 2.25. A bond to O is broken or made if it passes that by 0.15 Å on both sides.", "film's_making": "The film is modelled by 8 cubic, periodic and stoichiometric cells of 168 atoms, with no surface and no hydrogen of their own. A learned potential cooled each from a melt, at 10 K/ps from 1,900 to 700 K, in a swollen box that it then released, which left it less dense, with wider voids. r²SCAN relaxed the cells to zero pressure, though a cube keeps a shear stress of about 1 GPa, and aged them: it put a vacancy (neutral, and +2) or a proton at each O, or a hydride beside each metal atom, relaxed, undid that and relaxed again, and kept any form that was over 0.04 eV lower with no O–O or metal–metal bond. A wider search can still find lower ones. A sputtered or ALD film isn't made so, and its structure may differ.", "known_errors": "In six cells of different compositions, r²SCAN's search for the proton went on with more starts at every O and about 70% more hops, which lowered the lowest site in one, by 0.06 eV. An anneal by a learned potential, of 32 ps at up to 900 K, then led to a deeper site in two, by 0.12 and 0.18 eV (9 and 15% of the long-range barrier), or in all six, by up to 0.5, if changes that span the cell count. None of those cells was of lowered density. Some of a site's depth in a hybrid may be a gain of the film's that r²SCAN lacks. The remaining tests were of defects at single sites in such films. Forms in five compositions were relaxed again in cells eight times as large, in r²SCAN at the lower cutoff and with no new search. Some bare vacancies then gave their electrons to the band, and fell by 0.4 to 1.5 eV (30% of r²SCAN's gap or more), so the small cell can hold forms that a film wouldn't. They were all three neutral ones whose filled level lay within 0.3 eV of the conduction edge, three of 13 from there to 0.7, and seven of nine at +1 within 0.6, but none of 13 deeper forms. With electrons kept at the defect, 39 levels moved by 0.05 eV (root mean square; 4% of that gap), and 81 formation energies by 0.06, but 20 others, in which more than five atoms move over 0.5 Å, by 0.18 (15%). At the same structures, 16 r²SCAN levels differed in VASP by 0.04 eV, and 40 formation energies by 0.07 (root mean squares; 3 and 5% of the gap). From each method's conduction edge, 29 levels lay on average 0.57 eV higher in r²SCAN than in the RPA with G₀W₀'s edge, and 0.40 higher in HSE06 (19 and 14% of G₀W₀'s gap). DD-PBE0's and HISS's differed from the RPA's by 2 and 5% of it (root mean squares), though their gaps are 17% wider. Those tests were made before the hydroxyl was searched at −1. With about twice the starts its energy stayed within 0.05 eV at 17 of 24 sites, fell at six, by up to 0.3 eV (about 25% of r²SCAN's gap), and rose at one, by 0.4. A site then also starts from the whole cell's other minima, which lowered about one in eight, by a median of 0.3 eV and up to 1.2. Others may be missed by as much. In cells eight times as large, 20 forms with two electrons trapped beside one H were relaxed again too. Five of the nine whose filled level lay over r²SCAN's conduction edge or within 0.3 eV of it gave them to the band, but none of 11 deeper ones. With their electrons kept, their levels moved by 0.05 eV (root mean square; 3% of r²SCAN's gap). With the hydroxyl, 13 r²SCAN levels differed in VASP by 0.02 eV (2% of the gap), and 11 lay on average 0.57 eV over the RPA's, HSE06's 0.36 over, DD-PBE0's 0.04 under and HISS's 0.06 over (19, 12, 1 and 2% of G₀W₀'s gap). The correction for images puts its whole charge at the H, which by a model of two point charges lowers its level by about 0.02 eV.", "lab_check": "We found no measured thermodynamic level or formation energy of this defect in an amorphous film, so those and their trends with composition are unchecked. r²SCAN and HSE06 make H a shallow donor in crystalline ZnO, In₂O₃ and β-Ga₂O₃, as H or muonium is observed to be, while DD-PBE0 and HISS put its (+1/−1) level 0.3 eV under β-Ga₂O₃'s conduction edge. In dense amorphous InGaZnO₄ each method makes the lowest H⁺ stabler than the lowest H⁻ up to the conduction edge, in all eight cells, and in HSE06 no neutral atom was stable at any of 58 sites, as measured carriers and muons imply. A hydroxyl beside two trapped electrons, which was searched after that check, is stabler than the cell's lowest H⁺ at the edge in one of them in DD-PBE0 and HISS, and in none in r²SCAN or HSE06. With no bar set, H⁻'s filled level there (at the 50 or so sites where it stood out from the valence band) was on average 27% shallower in HSE06 than a measured state that grows with H but may be OH's, and 3 to 6% deeper in HISS and DD-PBE0. Five of hydrogen's harmonic wavenumbers in crystalline ZnO and In₂O₃ were 5.3% from measured ones in r²SCAN (root mean square, with the stretches' anharmonicity taken out), which just misses our bar of 5%. HSE06's gap of amorphous InGaZnO₄ is 21% under measured ones, and DD-PBE0's and HISS's are 8 to 9% over.", "cell": {"name": "cell 3", "atoms": "In24 Ga24 Zn24 O96", "side_Å": 13.65, "film's_density_g/cm³": 4.75, "defects_per_cm³": "4e+20"}, "table_in_r²SCAN": {"columns": "the O and its metals; and at its lowest minimum, H's distances to that O and to the next in Å, the furthest move of an atom of the film in Å, and the energy. Energies are in eV, over the table's lowest.", "rows": ["72 In2Ga 0.984 2.07 0.3 0.90", "73 GaZn3 0.978 2.09 1.4 0.98", "74 Ga2Zn 0.974 2.55 0.2 1.43", "75 InGaZn 0.976 2.33 1.4 0.94", "76 GaZn2 0.988 2.03 0.4 1.10", "77 In2Ga 0.976 2.48 0.3 0.87", "78 In2GaZn 1.075 1.43 1.2 1.06", "79 InGaZn 0.972 2.05 1.4 1.02", "80 In2GaZn 0.995 1.75 0.8 1.12", "81 InGa2 0.985 1.91 1.0 1.22", "82 In2Ga 0.974 2.04 0.6 1.04", "83 GaZn2 0.969 2.46 0.3 0.43", "84 Ga2Zn 0.968 2.80 1.5 0.64", "85 In2Zn2 1.002 1.60 1.5 0.99", "86 InGaZn 0.995 1.74 0.3 0.65", "87 In2Zn 0.973 2.42 1.3 0.36", "88 In3 0.965 2.56 0.4 0.63", "89 InGa2 0.973 2.62 0.9 1.49", "90 In2Zn2 0.977 2.22 1.6 0.68", "91 InGa2 1.022 1.60 0.4 0.59", "92 In2Ga 0.966 2.70 1.2 1.14", "93 In2GaZn 1.006 1.68 1.7 0.77", "94 In2Zn 0.969 3.03 0.3 1.30", "95 InGa2 0.973 2.71 0.3 1.41", "96 InGa2 1.002 1.56 0.9 0.97", "97 In4 1.006 1.71 0.4 1.42", "98 In2Ga 0.965 2.87 1.6 0.57", "99 In3 0.967 3.19 0.2 0.39", "100 In3 0.974 2.07 0.3 0.82", "101 Ga3 1.001 1.76 0.8 1.72", "102 InGaZn 0.981 1.78 0.9 0.57", "103 In2Zn 0.970 2.74 0.7 0.88", "104 InZn3 0.966 2.95 0.6 0.69", "105 InGa2 0.975 2.58 0.2 1.94", "106 Ga2Zn 0.974 2.54 0.3 1.43", "107 InGa2 0.972 2.37 0.4 0.67", "108 InGaZn2 0.983 2.01 0.4 2.23", "109 InZn2 0.992 1.90 0.3 0.57", "110 Ga2Zn 0.973 2.68 0.3 1.34", "111 In2Ga 0.970 2.23 0.7 0.63", "112 InGa2 0.970 2.66 0.4 1.23", "113 InGaZn 1.027 1.56 0.5 0.96", "114 GaZn3 1.011 1.64 0.6 1.63", "115 InGaZn 1.000 1.64 1.5 1.02", "116 InGa2 0.972 2.73 0.3 1.48", "117 InGaZn 0.986 1.82 2.3 1.09", "118 In2Zn2 0.997 1.71 1.3 0.82", "119 InZn3 0.979 1.86 1.1 0.38", "120 InGa2Zn 1.017 1.64 1.1 1.15", "121 In2GaZn 0.974 2.59 0.7 1.64", "122 In2Zn 0.982 1.94 0.5 0.55", "123 In3 0.962 3.14 1.4 0.00", "124 In2Zn 0.974 2.18 0.3 0.64", "125 In3 0.975 2.27 0.4 0.52", "126 InGa2 0.969 2.25 0.8 0.62", "127 InGa2 0.977 2.29 0.4 1.44", "128 InGaZn 1.044 1.48 0.8 0.93", "129 In2Ga 1.010 1.55 0.6 0.89", "130 In2Zn2 0.994 1.71 1.7 0.53", "131 In3Zn 0.974 2.48 0.5 1.62", "132 In2Ga 0.969 2.97 0.2 1.34", "133 Ga2Zn 0.968 2.73 0.6 0.76", "134 In3Zn 0.978 2.06 0.6 1.14", "135 In2Ga 0.969 2.83 0.7 1.07", "136 GaZn3 0.969 2.65 0.5 1.10", "137 InGaZn2 0.975 2.09 0.7 1.71", "138 InGaZn 0.983 2.17 0.4 1.11", "139 Zn4 0.972 2.76 0.9 0.67", "140 InGa2 1.006 1.61 0.8 1.06", "141 InGaZn 0.985 2.37 0.4 1.36", "142 GaZn2 0.968 2.93 0.4 0.81", "143 InGaZn 0.986 1.96 0.6 1.08", "144 InZn3 0.984 1.87 0.5 0.17", "146 InZn2 0.991 1.88 0.2 0.44", "147 Ga2Zn 1.011 1.59 1.2 1.17", "148 In2Ga2 1.004 1.54 0.5 1.31", "149 InGa2 0.975 2.65 0.3 1.56", "150 InGa2 1.016 1.69 0.7 1.03", "151 InGaZn 0.966 2.95 0.4 0.78", "152 InGaZn2 1.017 1.57 1.1 1.32", "153 InZn2 0.963 3.31 0.8 0.01", "154 Ga2Zn 0.971 2.83 0.3 1.30", "155 Ga2Zn 0.972 2.52 0.8 1.09", "156 Ga2Zn 0.969 2.61 0.3 1.32", "157 In3Zn 0.999 1.70 0.4 0.94", "158 InZn3 0.966 2.97 1.5 0.49", "159 InZn2 0.984 1.92 0.4 0.72", "160 In2Zn 0.969 2.86 0.2 0.81", "161 Ga2Zn 1.013 1.64 1.4 1.09", "162 InGa2 0.972 2.33 0.3 1.06", "163 In2Zn 0.986 1.88 1.9 0.51", "164 GaZn2 0.975 2.35 0.2 0.83", "165 Ga2Zn 0.971 2.88 0.3 1.58", "166 InGaZn 1.019 1.58 0.2 0.69", "167 InGaZn 0.968 2.69 0.8 0.92"], "mean_eV": 0.98, "standard_deviation_eV": 0.41, "mean_by_metals_eV": {"InZn3": "0.43 at 4 sites", "InZn2": "0.43 at 4 sites", "In3": "0.47 at 5 sites", "In2Zn": "0.72 at 7 sites", "In2Zn2": "0.76 at 4 sites", "GaZn2": "0.79 at 4 sites", "InGaZn": "0.94 at 14 sites", "In2Ga": "0.94 at 9 sites", "In2GaZn": "1.15 at 4 sites", "InGa2": "1.19 at 15 sites", "Ga2Zn": "1.20 at 11 sites", "In3Zn": "1.23 at 3 sites", "GaZn3": "1.24 at 3 sites", "InGaZn2": "1.75 at 3 sites"}}, "O_on_which_no_minimum_was_kept": {"In2GaZn": 1}, "cell's_gap_eV": {"r²SCAN": 1.5, "HSE06": 2.6, "DD-PBE0": 4.14, "HISS": 3.46, "HSE06, relaxed": 2.64}, "lowest_at_charge_+1": [{"site": "O 123 (In3)", "its_metals_in_the_perfect_film_(and_how_many_O_each_has)": "In at 2.02 Å (5 O), In at 2.11 Å (5 O), In at 2.12 Å (5 O)", "hydrogen_is": "a hydroxyl", "hydrogen": [{"nearest_O_Å": 0.962, "next_O_Å": 3.14, "between_those_O_Å": 3.85, "nearest_O's_metals": "In at 2.12 Å (6 O), In at 2.13 Å (5 O)", "Bader_charge_e": 0.59}], "H's_wavenumbers_cm⁻¹": [3818, 780, 497], "film's_change": {"furthest_move": "O by 1.37 Å", "move_over_0.5_Å": "4 O", "bonds_broken": "1 In–O and 1 Zn–O", "bonds_made": "2 In–O"}, "atoms_within_3.5_Å_xyz": "H 0.00 0.00 0.00; O 0.44 0.61 -0.60; In -0.34 2.56 -0.87; In 0.84 0.02 -2.60; O -2.76 0.17 1.48; O 1.14 -1.98 -2.17; O -2.35 1.73 -1.21; O -1.22 2.80 1.29", "formation_energy_eV": {"r²SCAN": -1.16, "HSE06": -1.07, "DD-PBE0": -0.53, "HISS": -0.92, "HSE06, relaxed": -1.04}}, {"site": "O 153 (InZn2)", "its_metals_in_the_perfect_film_(and_how_many_O_each_has)": "Zn at 1.90 Å (4 O), Zn at 1.93 Å (4 O), In at 2.08 Å (4 O)", "hydrogen_is": "a hydroxyl", "hydrogen": [{"nearest_O_Å": 0.963, "next_O_Å": 3.31, "between_those_O_Å": 3.22, "nearest_O's_metals": "Zn at 1.96 Å (4 O), Zn at 2.02 Å (4 O), In at 2.52 Å (5 O)", "Bader_charge_e": 0.59}], "H's_wavenumbers_cm⁻¹": [3806, 832, 596], "film's_change": {"furthest_move": "In by 0.76 Å", "move_over_0.5_Å": "1 In", "bonds_made": "1 In–O"}, "atoms_within_3.5_Å_xyz": "H 0.00 0.00 0.00; O 0.78 -0.56 0.06; Zn 0.76 -2.15 -1.18; Zn 1.63 -0.95 1.79; In 2.96 0.60 -0.46; O 2.41 2.10 0.86; O -0.64 -2.06 -2.55; O 2.41 0.85 -2.37", "formation_energy_eV": {"r²SCAN": -1.15, "HSE06": -0.93, "DD-PBE0": -0.4, "HISS": -0.75, "HSE06, relaxed": -0.89}}], "lowest_H⁻_at_charge_−1,_from_196_starts": [{"hydrogen_is": "H on metal", "hydrogen": [{"nearest_O_Å": 2.71, "its_metals": "In at 1.71 Å (3 O)", "Bader_charge_e": -0.31}], "H's_wavenumbers_cm⁻¹": [1832, 427, 402], "film's_change": {"furthest_move": "In by 1.54 Å", "move_over_0.5_Å": "1 In, 2 Zn and 3 O", "bonds_broken": "1 In–O and 1 Zn–O", "bonds_made": "1 In–O, 1 Ga–O and 1 Zn–O"}, "atoms_within_3.5_Å_xyz": "H 0.00 0.00 0.00; In 1.34 -1.02 0.26; O -1.20 1.16 -2.14; Zn -2.12 1.83 -0.49; O 2.61 -0.14 1.74; O -3.03 0.59 0.75; O 1.12 -2.97 0.90; O 2.78 -1.38 -1.19; O -0.99 3.24 0.23", "formation_energy_eV": {"r²SCAN": 0.32, "HSE06": 0.04, "DD-PBE0": -0.56, "HISS": -0.25, "HSE06, relaxed": 0.02}}, {"hydrogen_is": "H on metal", "hydrogen": [{"nearest_O_Å": 3.191, "its_metals": "In at 1.72 Å (3 O)", "Bader_charge_e": -0.31}], "H's_wavenumbers_cm⁻¹": [1803, 446, 391], "film's_change": {"furthest_move": "In by 1.76 Å", "move_over_0.5_Å": "2 In and 1 Zn", "bonds_broken": "1 In–O and 1 Zn–O", "bonds_made": "1 In–O and 1 Zn–O"}, "atoms_within_3.5_Å_xyz": "H 0.00 0.00 0.00; In -0.99 0.57 1.28; O -1.75 -0.97 2.48; O -2.60 1.77 0.53; O -0.30 2.08 2.54; O -0.89 2.34 -2.35; O 1.09 -0.30 -3.29", "formation_energy_eV": {"r²SCAN": 0.44, "HSE06": 0.22, "DD-PBE0": -0.41, "HISS": -0.1, "HSE06, relaxed": 0.18}}], "level_(+1/−1)_with_H⁻_alone_at_−1,_from_the_conduction_edge_eV": {"r²SCAN": 0.74, "HSE06": 0.56, "DD-PBE0": -0.02, "HISS": 0.34, "HSE06, relaxed": 0.53}, "methods_agree_on_its_sign": false, "lowest_hydroxyls_beside_two_trapped_electrons_at_charge_−1,_from_364_starts": [{"hydrogen_is": "a hydroxyl", "hydrogen": [{"nearest_O_Å": 0.966, "next_O_Å": 3.04, "between_those_O_Å": 3.86, "nearest_O's_metals": "Zn at 1.98 Å (4 O), Zn at 2.10 Å (3 O), In at 2.54 Å (6 O)", "Bader_charge_e": 0.59}], "trapped_electrons": {"of_the_highest_filled_level": "Zn with 3 O has 22% (and gains 0.52 e), Ga with 3 O has 19% (and gains 0.67 e)", "closest_of_those_metals": "Zn–Ga at 2.45 Å, against 3.06 in the perfect film"}, "H's_wavenumbers_cm⁻¹": [3761, 773, 648], "film's_change": {"furthest_move": "O by 2.28 Å", "move_over_0.5_Å": "9 O, 2 Zn and 2 In", "bonds_broken": "1 Ga–O and 4 Zn–O", "bonds_made": "3 In–O, 1 Ga–O and 3 Zn–O"}, "atoms_within_3.5_Å_xyz": "H 0.00 0.00 0.00; O -0.14 -0.63 0.72; Zn -0.57 0.10 2.50; Zn -1.83 -1.89 0.71; In 1.42 -2.61 0.36; O 1.92 0.85 -2.20; O 2.91 -1.23 0.03; O -1.31 -1.06 -2.71; O -0.58 -3.26 0.06; O 1.44 -2.27 -2.00; Ga 2.90 -0.72 -1.79", "formation_energy_eV": {"r²SCAN": -0.04, "HSE06": -0.1, "DD-PBE0": -0.62, "HISS": -0.22, "HSE06, relaxed": -0.17}, "notes": ["The film doesn't go back once this form is undone, but in r²SCAN stays 1.48 eV over where it began, which could hide a gain of its own."]}, {"hydrogen_is": "a hydroxyl", "hydrogen": [{"nearest_O_Å": 0.964, "next_O_Å": 3.48, "between_those_O_Å": 3.34, "nearest_O's_metals": "Zn at 1.98 Å (4 O), Zn at 2.02 Å (4 O), In at 2.55 Å (3 O)", "Bader_charge_e": 0.57}], "trapped_electrons": {"of_the_highest_filled_level": "In with 3 O has 50% (and gains 1.00 e)"}, "H's_wavenumbers_cm⁻¹": [3784, 816, 578], "film's_change": {"furthest_move": "In by 1.88 Å", "move_over_0.5_Å": "1 In, 2 Zn and 4 O", "bonds_broken": "1 In–O and 1 Zn–O", "bonds_made": "1 In–O, 1 Ga–O and 1 Zn–O"}, "atoms_within_3.5_Å_xyz": "H 0.00 0.00 0.00; O 0.89 0.03 -0.38; Zn 1.08 -1.38 -1.81; Zn 2.36 -0.05 0.93; In 1.00 2.45 -1.18; O -0.28 -1.32 -3.21; O 2.25 -1.72 2.02; O 1.27 -3.13 -0.88", "formation_energy_eV": {"r²SCAN": 0.02, "HSE06": -0.27, "DD-PBE0": -0.78, "HISS": -0.38, "HSE06, relaxed": -0.32}, "notes": ["Here, in r²SCAN, the highest filled level lies over the conduction edge or within 0.3 eV of it, so in a larger cell the band may take its electrons."]}, {"hydrogen_is": "a hydroxyl", "hydrogen": [{"nearest_O_Å": 0.985, "next_O_Å": 1.88, "between_those_O_Å": 2.85, "nearest_O's_metals": "Ga at 1.90 Å (4 O), Zn at 2.06 Å (4 O)", "Bader_charge_e": 0.61}], "trapped_electrons": {"of_the_highest_filled_level": "In with 4 O has 29% (and gains 0.84 e), In with 4 O has 10% (and gains 0.28 e)", "closest_of_those_metals": "In–In at 3.05 Å, against 3.69 in the perfect film"}, "H's_wavenumbers_cm⁻¹": [3321, 1022, 882], "film's_change": {"furthest_move": "O by 1.87 Å", "move_over_0.5_Å": "7 O, 2 In, 2 Zn and 1 Ga", "bonds_broken": "6 In–O, 1 Ga–O and 2 Zn–O", "bonds_made": "2 In–O, 2 Ga–O and 1 Zn–O"}, "atoms_within_3.5_Å_xyz": "H 0.00 0.00 0.00; O -0.14 -0.73 -0.65; O 0.35 1.12 1.47; Ga 1.18 -2.07 -0.40; O -1.48 1.90 -0.69; Zn -1.13 0.18 2.24; Zn -2.02 -1.54 -0.41; Zn 1.82 0.00 1.95; O 2.44 -1.16 0.52; O -1.99 -1.44 1.50; In 0.13 2.88 0.42; In -1.31 0.98 -2.55; O 0.48 -1.23 2.87; O -2.67 -0.67 -2.07; O 0.28 -3.42 0.47; O 1.77 2.79 -1.07", "formation_energy_eV": {"r²SCAN": 0.06, "HSE06": -0.12, "DD-PBE0": -0.64, "HISS": -0.25, "HSE06, relaxed": -0.17}, "notes": ["The film doesn't go back once this form is undone, but in r²SCAN stays 0.38 eV over where it began, which could hide a gain of its own."]}], "that_level_with_the_lower_of_H⁻_and_a_hydroxyl_beside_two_trapped_electrons_eV": {"r²SCAN": 0.56, "HSE06": 0.4, "DD-PBE0": -0.13, "HISS": 0.27, "HSE06, relaxed": 0.36}, "methods_agree_on_that_one's_sign": false, "notes": ["The defect was undone at 74 minima of charge +1, and the film gained under 0.05 eV at each."], "run_times": ["rough r²SCAN relaxations of a search, in our DFT code, 176 runs (168 to 169 atoms): 131 to 3,888 s each on 4 vCPUs (AMD EPYC, Intel Xeon).", "r²SCAN single points at the search's sites, with the search for lower states, in our DFT code, 4 runs (169 atoms): 85 to 232 s each on one H200.", "r²SCAN relaxation and single point, in our DFT code, 6 runs (169 atoms): 13 to 22 s each on one H200.", "single points in HSE06, DD-PBE0, HISS, with the search for lower states, in our DFT code, 17 runs (168 to 169 atoms): 40 to 65 s each on one H200.", "HSE06 relaxation and single point, in our DFT code, 7 runs (168 to 169 atoms): 21 to 36 s each on one H200.", "r²SCAN relaxation and single point, in our DFT code, 6 runs (168 to 169 atoms): 234 to 820 s each on 8 vCPUs (AMD EPYC, Intel Xeon).", "rough r²SCAN relaxations of a search, in our DFT code (168 atoms): 65 s on 8 vCPUs (AMD EPYC).", "single points in r²SCAN, HSE06, DD-PBE0, HISS, with the search for lower states, in our DFT code (168 atoms): 146 s on one H200.", "single points in HSE06, with the search for lower states, in our DFT code (168 atoms): 39 s on one H200.", "the whole cell's rough r²SCAN force constants, by finite differences, in our DFT code, 14 runs (169 atoms): 120 to 185 s each on one H200.", "r²SCAN saddle search and single point, in our DFT code, 10 runs (169 atoms): 14 to 27 s each on one H200.", "HSE06 saddle search and single point, in our DFT code, 10 runs (169 atoms): 31 to 43 s each on one H200.", "the molecule H₂ in each method, in our DFT code (2 atoms): 55 s on one H200.", "r²SCAN saddle search and single point, in our DFT code, 7 runs (169 atoms): 236 to 824 s each on 8 vCPUs (AMD EPYC, Intel Xeon).", "single points in HSE06, DD-PBE0, HISS, with the search for lower states, in our DFT code, 10 runs (169 atoms): 41 to 70 s each on one H100.", "HSE06 saddle search and single point, in our DFT code, 7 runs (169 atoms): 34 to 49 s each on one H100.", "the whole cell's rough r²SCAN force constants, by finite differences, in our DFT code, 7 runs (169 atoms): 135 to 163 s each on one H100.", "r²SCAN force constants by finite differences, in our DFT code, 6 runs (169 atoms): 10 to 26 s each on one H200.", "HSE06 relaxation and single point, in our DFT code, 3 runs (169 atoms): 27 to 34 s each on one H100.", "r²SCAN force constants by finite differences, in our DFT code, 3 runs (169 atoms): 453 to 1,482 s each on 8 vCPUs (AMD EPYC, Intel Xeon)."]}